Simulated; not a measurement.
{"series": "Core levels of rutile SnO₂(110)", "what_changes": "how the surface is ended", "about": "These values are gathered from the members' own records, and the series may have further members that aren't given here. A pair of members is compared in the methods that have both. The methods disagree on it if two put it in opposite orders, each by more than any stated margin, and it's otherwise too close to tell if one is within that margin. Signs are counted likewise. A percentage is null where the mean size is within the margin. Agreement between methods doesn't show that they're right.", "quantities": [{"quantity": "shift from the substrate's own line, of a top atom of the substrate's anion, in eV", "methods_and_checks": ["Plane-wave PAW DFT in VASP 6.6.1, as the difference of total energies with and without a core hole, corrected on a surface for the hole's periodic images. Each functional takes the same structure, which r²SCAN+rVV10 in our DFT code relaxed, mostly from a learned potential's proposal. Each element's binding energies are tied to one measured line, so the functionals' agreement on their size shows little, and it's their changes between members that test them. The runs have a frozen core, and on our test molecules r²SCAN's 2p shifts of Al, Si, P and S were on average 6 to 7% larger than all-electron PySCF's, by up to 0.6 eV, and some metals' were off by as large a share or more. A small shift whose initial- and final-state parts nearly cancel can be off by a larger one. A member with unlike atoms of an element gives the sort that its note names. Unless the quantity names an element, that atom can be of another element from one member to the next, as the one that binds comes first. Outside metals each face has its own zero, its vacuum level, so a change of binding energy between faces includes that of their potentials, and spectra wouldn't show it as it stands. Members can differ in their site and coverage, and their own records have the known errors."], "members": [{"member": "bare rutile SnO₂(110)", "note": "1s of O bonded to 2 Sn; its sort is unchecked against measurements", "r²SCAN": -1.56, "HSE06": -1.59, "PBEsol": -1.36}, {"member": "fluorinated rutile SnO₂(110), with 4.7 terminal F and 4.7 bridging F per nm²", "note": "1s of O bonded to 3 Sn; only the highest 12 of the 18 such atoms; its sort is unchecked against measurements", "r²SCAN": 0.08, "HSE06": 0.07, "PBEsol": 0.08}, {"member": "hydroxylated rutile SnO₂(110), with 4.7 terminal OH and 4.7 bridging OH per nm²", "note": "1s of O bonded to H and Sn; its sort is unchecked against measurements", "r²SCAN": 0.67, "HSE06": 0.64, "PBEsol": 0.65}], "agreement": {"margin": 0.1, "all methods": {"on_each_member's_sign": {"agree": 2, "disagree": 0, "too_close_to_tell": 1}, "on_each_pair's_order": {"agree": 3, "disagree": 0}}, "HSE06 against r²SCAN": {"on_each_member's_sign": {"agree": 2, "disagree": 0, "too_close_to_tell": 1}, "on_each_pair's_order": {"agree": 3, "disagree": 0}, "mean_difference": -0.0233, "mean_absolute_difference_as_percent_of_the_mean_size": 3.0, "mean_absolute_difference_in_changes_between_members_as_percent_of_their_mean_size": 0.9}, "PBEsol against r²SCAN": {"on_each_member's_sign": {"agree": 2, "disagree": 0, "too_close_to_tell": 1}, "on_each_pair's_order": {"agree": 3, "disagree": 0}, "mean_difference": 0.06, "mean_absolute_difference_as_percent_of_the_mean_size": 9.5, "mean_absolute_difference_in_changes_between_members_as_percent_of_their_mean_size": 9.9}}}, {"quantity": "shift from the substrate's own line, of a top atom of the substrate's cation, metal or semiconductor, in eV", "methods_and_checks": ["Plane-wave PAW DFT in VASP 6.6.1, as the difference of total energies with and without a core hole, corrected on a surface for the hole's periodic images. Each functional takes the same structure, which r²SCAN+rVV10 in our DFT code relaxed, mostly from a learned potential's proposal. Each element's binding energies are tied to one measured line, so the functionals' agreement on their size shows little, and it's their changes between members that test them. The runs have a frozen core, and on our test molecules r²SCAN's 2p shifts of Al, Si, P and S were on average 6 to 7% larger than all-electron PySCF's, by up to 0.6 eV, and some metals' were off by as large a share or more. A small shift whose initial- and final-state parts nearly cancel can be off by a larger one. A member with unlike atoms of an element gives the sort that its note names. Unless the quantity names an element, that atom can be of another element from one member to the next, as the one that binds comes first. Outside metals each face has its own zero, its vacuum level, so a change of binding energy between faces includes that of their potentials, and spectra wouldn't show it as it stands. Members can differ in their site and coverage, and their own records have the known errors."], "members": [{"member": "bare rutile SnO₂(110)", "note": "3d5/2 of Sn bonded to 6 O; its sort is unchecked against measurements", "r²SCAN": -0.59, "HSE06": -0.64, "PBEsol": -0.49}, {"member": "fluorinated rutile SnO₂(110), with 4.7 terminal F and 4.7 bridging F per nm²", "note": "3d5/2 of Sn bonded to F and 5 O; its sort is unchecked against measurements", "r²SCAN": -0.1, "HSE06": -0.1, "PBEsol": -0.09}, {"member": "hydroxylated rutile SnO₂(110), with 4.7 terminal OH and 4.7 bridging OH per nm²", "note": "3d5/2 of Sn bonded to 6 O; its sort is unchecked against measurements", "r²SCAN": 0.09, "HSE06": 0.08, "PBEsol": 0.09}], "agreement": {"margin": 0.1, "all methods": {"on_each_member's_sign": {"agree": 1, "disagree": 0, "too_close_to_tell": 2}, "on_each_pair's_order": {"agree": 3, "disagree": 0}}, "HSE06 against r²SCAN": {"on_each_member's_sign": {"agree": 1, "disagree": 0, "too_close_to_tell": 2}, "on_each_pair's_order": {"agree": 3, "disagree": 0}, "mean_difference": -0.02, "mean_absolute_difference_as_percent_of_the_mean_size": 7.7, "mean_absolute_difference_in_changes_between_members_as_percent_of_their_mean_size": 7.4}, "PBEsol against r²SCAN": {"on_each_member's_sign": {"agree": 1, "disagree": 0, "too_close_to_tell": 2}, "on_each_pair's_order": {"agree": 3, "disagree": 0}, "mean_difference": 0.0367, "mean_absolute_difference_as_percent_of_the_mean_size": 14.1, "mean_absolute_difference_in_changes_between_members_as_percent_of_their_mean_size": 14.7}}}]}